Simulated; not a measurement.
{"fragment": "WHCl4", "formula": "WHCl4", "face": "W(110)", "about": "Part of a network of reactions for the thermal atomic layer deposition of W on itself. The slab was cut from the crystal at rev-vdW-DF2's lattice (a = 3.172 Å), and is 6.7 Å thick, with its lowest 50% of atoms held. In rev-vdW-DF2's tests of this slab with Cl, CO and an adatom, a finer k-mesh than the energies' moved an energy of adsorption by up to 0.04 eV (2.1%), a wider cell (where the site was the same) by 0.010 eV (0.5%), and more held layers by 0.02 eV (0.8%), where the percentages are of those energies' mean size.", "method": "Plane-wave PAW DFT. rev-vdW-DF2 made the structures and vibrations, from starts that learned potentials proposed, and r²SCAN+rVV10, optB88-vdW and RPBE are single points on those structures. optB88-vdW is close kin to rev-vdW-DF2, so their agreement shows little, and RPBE has no dispersion, so it binds large fragments too weakly. A star marks what is adsorbed. Each fragment is alone in its cell on a clean face, where a film that grows is crowded and rough. Energies are electronic, with no zero-point energy unless they say so. The slab is W64, with its lowest 32 atoms held, in a cell of 1.14 nm² by 25 Å, with a dipole correction. Its k-mesh is 3×3 for structures and 3×3 for energies, which are extrapolated from a Gaussian smearing of 0.2 eV. Each energy had a search for lower electronic states. rev-vdW-DF2's also tested for a magnet, and the other methods have spin only where it found one. Free molecules and solids were relaxed in rev-vdW-DF2 too, in cells and meshes of their own, and each method has one cutoff for them and the slab. Atoms count as bonded within 1.22 times the sum of their covalent radii plus 0.1 Å, and hollows of different stacking aren't told apart. Wavenumbers are with the slab held still, so by the reduced mass the stretch of a bond to one of its atoms is too low, by up to about half where that atom is much the lighter.", "search": "The learned potential PET-MAD relaxed 112 starts, which were made by docking it at random sites. It then tried 96 changes to the lowest. Another learned potential relaxed 144 more starts. DFT relaxed 5 of the proposed structures.", "known_errors": ["Against 9 binding energies of H, O and small molecules on Ru, Rh and Ir, derived from measurements, the mean absolute error was 0.33 eV (29% of the mean size) in rev-vdW-DF2, 0.49 (43%) in r²SCAN+rVV10, 0.33 (29%) in optB88-vdW and 0.29 (25%) in RPBE. In rev-vdW-DF2, all of them were too strong. RPBE's error is mostly that of NH₃ and two alkanes, which it binds too weakly or not at all. In rev-vdW-DF2, 7 differences between them of over 0.2 eV (0.61 on average) were 25% off, and 100% had the right sign. So rev-vdW-DF2 missed our pass mark (0.2 eV and 25%, with differences under 50% off and 85% right in sign). Trends between faces are barely tested. No measured case had a halogen, a precursor or a large ligand, or was on Mo or a compound.", "In all 26 whole reactions that were checked against tabulated enthalpies (of metal halides, carbonyls and RuO₄), all four methods put the way from the gaseous precursor to the film too far uphill, by a mean 1.6 to 1.9 eV a molecule (47% to 57% of the mean size). Their spread doesn't show this error, and how it's shared among the steps is unknown.", "A random 75 early fragments were searched again, about three times as hard and from another seed. In rev-vdW-DF2 that found a state over 0.1 eV lower (3% of a mean formation energy) in 6 of them, by at most 0.8 eV. The larger ones among them had had about 50 to 65 starts on PET-MAD, where later ones have 112."], "first_starts_that_became_something_else_on_PET-MAD": {"WHCl3* + Cl*": 33, "WCl4* + H*": 23, "WHCl* + 3 Cl*": 18, "WHCl2* + 2 Cl*": 10, "others": 3}, "formation_energy_eV": {"reaction": "W(solid) + 4 HCl(g) → WHCl4* + 1.5 H2(g)", "rev-vdW-DF2": -5.69, "r²SCAN+rVV10": -6.14, "optB88-vdW": -5.88, "RPBE": -3.95, "range": "2.19 eV, 40% of their mean size (0.45 eV without RPBE)", "signs": "agree"}, "in_rev-vdW-DF2": {"bonded": "W to 4 W; Cl to 1 W (×3); H to 1 W", "bonds_to_the_slab_Å": {"W1–W(s)": [2.57, 2.75, 3.0, 3.0], "Cl2–W(s)": [2.43], "Cl3–W(s)": [2.51], "Cl5–W(s)": [2.44], "H6–W(s)": [1.87]}, "own_bonds_Å": {"W1–Cl2": 2.46, "W1–Cl3": 2.52, "W1–Cl4": 2.37, "W1–Cl5": 2.45, "W1–H6": 1.84}, "bader_charge_e": -1.3, "bader_charges_e": {"W1": 1.19, "Cl2": -0.53, "Cl3": -0.55, "Cl4": -0.53, "Cl5": -0.53, "H6": -0.37}, "work_function_eV": {"clean": 5.02, "with_it": 5.64}, "d_band_centre_of_the_bonded_atoms_when_clean_eV": 0.0, "largest_move_of_a_slab_atom_Å": 0.12, "wavenumbers_cm-1": "49 49 63 92 107 127 136 150 163 221 224 248 281 286 322 350 1304 1484", "poses_and_their_eV_above_it_on_the_structures_mesh": [["W to 4 W; Cl to 1 W (×3); H to 1 W", 0.0], ["W to 4 W; Cl to 1 W; Cl to 2 W (×2); H to 1 W", 0.09], ["W to 4 W; Cl to 1 W (×3); Cl to 2 W", 0.25], ["W to 4 W; Cl to 2 W; Cl to 1 W (×3)", 0.25]], "structure_Å": "W1 0.00 0.00 2.14; Cl2 1.91 -1.50 2.52; Cl3 -1.44 -2.04 2.49; Cl4 0.33 0.47 4.45; Cl5 -2.05 1.30 2.53; H6 1.05 1.49 1.92; W(s) 0.88 1.25 0.07; W(s) 1.69 -1.40 0.10; W(s) -1.89 1.13 0.10; W(s) -1.05 -1.48 0.08"}, "doubts": ["Some of these results are doubtful; see the notes after them."], "notes_on_the_results": {"doubts": ["In DFT 1 of its 5 starts didn't stay whole, and the lowest of those became WHCl2* + 2 Cl*, so this minimum may be a high and short-lived one, whose energy is no guide to how strongly the face binds it."]}, "run_times": ["a search for a fragment's poses with the learned potential PET-MAD (70 atoms): 679 s on 16 vCPUs (Intel Xeon).", "relaxations with a learned potential, and not DFT (70 atoms): 26 s on one shared H100.", "rev-vdW-DF2 relaxation of a slab, 6 runs (64 to 70 atoms): 78 to 729 s each on 16 vCPUs (AMD EPYC, Intel Xeon).", "rev-vdW-DF2 single point on a slab, with a search for lower electronic states, 4 runs (64 to 70 atoms): 122 to 500 s each on 16 vCPUs (AMD EPYC, Intel Xeon).", "r²SCAN+rVV10 single point on a slab, with a search for lower electronic states, 2 runs (64 to 70 atoms): 151 to 509 s each on 16 vCPUs (AMD EPYC, Intel Xeon).", "optB88-vdW single point on a slab, with a search for lower electronic states, 2 runs (64 to 70 atoms): 45 to 94 s each on 16 vCPUs (AMD EPYC).", "RPBE single point on a slab, with a search for lower electronic states, 2 runs (64 to 70 atoms): 29 to 45 s each on 16 vCPUs (AMD EPYC).", "rev-vdW-DF2 force constants of an adsorbate by finite differences in the DFT code (70 atoms): 962 s on 16 vCPUs (AMD EPYC)."]}